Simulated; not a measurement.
{"formula": "KCaCoCl5", "space_group": "C2/c", "property": "effective masses", "method": {"name": "r²SCAN+U+rVV10 without spin–orbit coupling or phonons, as the bare bands' conductivity masses, averaged over each edge's carriers at 300 K", "program": "The DFT code and BoltzTraP2 26.3.1"}, "notes": ["A carrier's mass is the harmonic mean over directions.", "The distance to the next band is the least at one k-point, among the states within 0.1 eV of the edge.", "The moments are held in their order, which a real crystal may have lost at 300 K. Another order, even of nearly the same energy, can halve or double a heavy mass.", "Values are capped at 50 mₑ. A heavier mass is only rough, and the interpolation's noise can make it far too light.", "These masses can depend strongly on the U, and with the same U two codes differed by a quarter in one of our tests. Real carriers in such a crystal may hop as small polarons, which are left out.", "The remaining notes are on the crystal's structure and ground state.", "In our tests on five chlorides and bromides, the gap in r²SCAN with a U was up to 1.5 eV too narrow.", "r²SCAN+U+rVV10 can choose the wrong magnetic order, or give one to a crystal that really has none."], "caution": "Some of these results are doubtful; see the notes after them.", "values": {"electron_mass_mₑ": "over 50", "electron_masses_by_direction_mₑ": {"at 4° from the normal to the ab plane": 43, "at 4° from a": "over 50", "along b": "over 50"}, "electron_density_of_states_mass_mₑ": 22, "effective_density_of_conduction_states_at_300_K_per_cm3": 2.6e+21, "distance_to_the_next_conduction_band_of_its_spin_eV": 0.0, "hole_mass_mₑ": 12, "hole_masses_by_direction_mₑ": {"at 16° from the normal to the ab plane": 8.1, "at 16° from a": 10, "along b": "over 50"}, "hole_density_of_states_mass_mₑ": 8.6, "effective_density_of_valence_states_at_300_K_per_cm3": 6.3e+20, "distance_to_the_next_valence_band_of_its_spin_eV": 0.0}, "structure": {"cell": {"a": 8.725, "b": 11.749, "c": 9.507, "beta": 112.68}, "sites": [["K", "4e", 0, 0.3503, 0.25], ["Ca", "4a", 0, 0, 0], ["Co", "4e", 0, 0.6828, 0.25], ["Cl", "4e", 0, 0.0934, 0.25], ["Cl", "8f", 0.1249, 0.2085, 0.6267], ["Cl", "8f", 0.1756, 0.4306, 0.9401]], "relaxed_in": "r²SCAN+U+rVV10 (U = 2.3 eV on Co)", "starting_structure": "a calculated one from the Alexandria database"}, "ground_state": {"method": "r²SCAN+U+rVV10", "program": "dft", "energy_above_hull_meV_per_atom": 40, "magnetic_order": "antiferromagnetic", "kind_of_order_is_decided_in_this_method": false}, "notes_on_the_results": {"notes": ["Electrons: 43.3 mₑ at 4° from the normal to the ab plane, 55 at 4° from a and 650 along b, with a harmonic mean of 70. Their density-of-states mass, with all bands and valleys, is 22.0 mₑ. At the edge's own wavevector, the next band of its spin lies 0.02 eV higher. Among the states within 0.1 eV of the edge, that vertical distance falls to zero.", "Holes: 8.05 mₑ at 16° from the normal to the ab plane, 10.3 at 16° from a and 54 along b, with a harmonic mean of 12.5. Their density-of-states mass, with all bands and valleys, is 8.57 mₑ. At the edge's own wavevector, the next band of its spin lies 0.04 eV lower. Among the states within 0.1 eV of the edge, that vertical distance falls to zero.", "The magnetic cell is twice as large as the crystal's primitive cell. That folds the bands, so the next band can be the same one, brought from another wavevector.", "The remaining notes are on the crystal's structure and ground state.", "The magnetic order is undecided, since the lowest states are too close to rank with confidence.", "The gap depends on the order: in r²SCAN+U+rVV10 and on the same k-points, another state, with a net moment of 3.0 μB per formula unit, has a gap that is 0.08 eV narrower."], "on_the_method": {"known_error": "We have no test on magnets or on bands as narrow as its electrons' and holes', whose masses depend strongly on the functional and the U, and whose real carriers often hop as small polarons."}}, "run_times": {"this_property": ["r²SCAN+U+rVV10 single point with band energies, 7 runs (32 atoms, 48 k-points, spin-polarised): from 37 s (bands at 1 k-point) to 6.5 min (bands at 160 k-points) on 16 vCPUs (Intel Xeon), summing to 25 min.", "BoltzTraP2, band interpolation and Boltzmann transport (32 atoms, 30 bands, 130 irreducible k-points): 5 s on 4 vCPUs (AMD EPYC).", "Together these used 6.7 vCPU-hours."]}}